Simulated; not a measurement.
{"formula": "Sc3Ag4", "space_group": "I4/mmm", "property": "plasma frequency and Fermi velocity", "method": {"name": "r²SCAN", "program": "The DFT code and BoltzTraP2 26.3.1", "known_error": "In our tests on 28 metals, its plasma frequencies missed the measured ones by 13% in the median and were mostly too high, most of all in the magnets Fe and FeSn, at 1.7 and 2.6 times the measured."}, "notes": ["BoltzTraP2 interpolated the bands from 210 irreducible k-points. The sums over the Fermi surface are at 300 K, without spin–orbit coupling. The plasma frequency is Drude's, unscreened. All electrons are taken to have one mean free path λ, which isn't calculated. Correlations that make electrons heavier are left out.", "These are the figures of the magnetic order that is given, and can change much with that order.", "The remaining notes are on the crystal's structure and ground state.", "r²SCAN can give a metal moments that are too large, or that the real one lacks, and can choose the wrong order."], "structure": {"cell": {"a": 3.534, "c": 21.85}, "sites": [["Sc", "2a", 0, 0, 0], ["Sc", "4e", 0, 0, 0.2965], ["Ag", "4e", 0, 0, 0.1373], ["Ag", "4e", 0, 0, 0.4322]], "relaxed_in": "r²SCAN", "starting_structure": "a calculated one from the Alexandria database"}, "values": {"plasma_frequency_eV": 3.32, "rms_fermi_velocity_1e5_m_per_s": 4.53, "resistivity_times_mean_free_path_1e-16_ohm_m2": 21.5, "lowest_plasma_frequency_eV": 2.15, "highest_plasma_frequency_eV": 3.77, "resistivity_times_mean_free_path_along_best_axis_1e-16_ohm_m2": 16.9, "resistivity_times_mean_free_path_along_worst_axis_1e-16_ohm_m2": 46.3}, "ground_state": {"method": "r²SCAN", "program": "dft", "energy_above_hull_meV_per_atom": 28, "magnetic_order": "antiferromagnetic"}, "notes_on_the_results": {"notes": ["The plasma frequency is 3.77 eV in the ab plane and 2.15 along c, with a root mean square of 3.32. On their own k-mesh, these sums have 0.40 states per eV and atom at the Fermi level.", "The resistivity times λ is 16.9 × 10⁻¹⁶ Ω m² in the ab plane and 46.3 along c, with a harmonic mean of 21.5."]}, "run_times": {"this_property": ["r²SCAN single point with band energies, 5 runs (14 atoms, 392 k-points, spin-polarised): from 29 s (bands at 56 k-points) to 90 s (bands at 320 k-points) on 16 vCPUs (AMD EPYC), summing to 5.0 min.", "BoltzTraP2, band interpolation and Boltzmann transport, 3 runs (14 atoms, 12 bands): from 5 s (56 irreducible k-points) to 6 s (210 irreducible k-points) on 4 vCPUs (AMD EPYC), summing to 17 s.", "Together these used 80 vCPU-minutes."]}}